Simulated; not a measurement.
{"title": "Electromigration: the electrons' wind on dissolved Co as it jumps into a vacancy of Ru", "method": "Plane-wave PAW DFT, at 570 eV with a Fermi–Dirac smearing of 0.1 eV and no spin–orbit coupling, in a cell of 72 sites at the cold lattice. r²SCAN relaxed this named jump's ends, from shaken starts, and its path, by a nudged elastic band of five images, and searched its start and top for lower electronic states. Other routes through the crystal weren't searched here. On a spline through that band, and with no further relaxation, 17 images (half of them by symmetry) gave self-consistent Hamiltonians on 6×6×6 k-points, which the program projected on s, p and d orbitals on 2×2×2. The highest energy is that of a parabola through the top three. The wind is from our own script, and not from that program. It sets each Hamiltonian into the infinite crystal, solves for the scattered waves at the Fermi level (broadened by 0.06 eV) to all orders, fills them as a current would with one relaxation time for all, in both spins, and sums their work on the atom and its yielding neighbours. Between images it interpolates the Hamiltonians by a cubic, and takes more points of that wherever the force peaks. PBEsol and RPBE take the same path, scaled to each one's own volume of the crystal, and start from the same spin state. In r²SCAN, PBEsol and RPBE we ran the images again and followed the atom's d shell. A search for lower states, which alone had fewer k-points, gave a further start at the first image and the middle one. Wherever an orbital's filling changed by over 0.2 between two images, or the shell's moment by over 0.5 μB, each one's state started a run at the other, and images were added between them unless both states lasted. The lowest state found is taken at each place, to within 2 meV. Each state has its own cubic, and a switch runs along a straight line between two Hamiltonians. This is a jump in the bulk, whereas atoms in a thin line mostly move along its boundaries and faces.", "our tests": "From cells of 64 sites to ones of 108 or 125, r²SCAN's K changed by 1 to 11% for the own atoms of Al, Cu and Mo, by 9 µΩ·cm (over half of a value near zero) for Rh's, and by 40% for Ni in NiAl. From about 100 sites to twice as many, it changed by 7% for that jump and by 4% for one of Al in CuAl2. Twice as many images changed it by 2% or less for Mn in Cu and Nb in Al3Nb, by 3 and 12 µΩ·cm (17% and nearly all, of values near zero) for Ir in IrAl and Rh in RhSi, and by 6 to 48% for Co in Cu, Rh, Ir, W and Co2Si, whose electronic state seems to switch on the way. A band of 11 images changed it by at most 5% in five crooked jumps, and twice the broadening raised Mo's by 11%. On unrelaxed jumps in PBEsol, a rough second route through the program's own linear response gave the force at the top within about 15% in Cu and Al and 35% in Mo. The single relaxation time is untested, and matters most where electrons and holes nearly cancel.", "lab check": "This method missed its lab check. Against 14 firmly measured effective charges times resistivities, nearly all in noble or simple metals, the main method had the wrong sign in 1 (sodium, whose cold cell distorted), and erred by a factor of 1.7 on average, with a wrong sign counted as tenfold. Against 14 less certain ones it had the wrong sign in 4, and the factor was 3.3. In transition metals its sign was wrong in 3 of 4. Most measurements include the direct force, and laboratories differ severalfold. We found none for Ru, Mo, Rh, Ir, W or a compound.", "host": {"formula": "Ru", "structure": "hcp", "space group": "P6_3/mmc (194)", "a, b and c in r²SCAN, Å": [2.705, 2.705, 4.264]}, "jump": {"sites": "from the Ru site to another", "length, Å": 2.7, "in units of a, b and c": [1.0, 1.0, 0.0], "its path, in r²SCAN": "With its copies this jump leads only within layers."}, "result": {"about": "K is the current's work over the whole jump, divided by the jump's length, the charge e and the current density. It's negative where the atom is pushed along the electrons' flow, towards the anode, and K over the metal's resistivity is the wind's part of this jump's effective charge Z*. The field's direct force isn't in it. An element's measured Z* combines all the jumps that carry it through the crystal, and a solute's also has the flow of vacancies around it.", "the wind's coefficient K, in µΩ·cm, for a current along the jump": {"r²SCAN": 34, "PBEsol": 44, "RPBE": 74}, "K with the Fermi level 0.05 eV lower and higher, in r²SCAN": [33, 35], "direction": "As calculated, with the current along the jump, the wind pushes it against the electrons' flow in each method, and their range is 79% of their mean. K's real sign may be the opposite, since this method often had the wrong sign against the few, uncertain measurements in transition metals. This record's doubts may reach the sign too.", "the size of its mean force at 10 MA/cm², in r²SCAN, eV/µm": 0.034, "the highest energy over the start, with no current, eV": {"r²SCAN": 1.38, "PBEsol": 1.75, "RPBE": 1.47}, "rates": {"about": "The common logarithm of (kT/h) exp(−E/kT), per second, for this jump once the vacancy is there, with the highest energy as E. The prefactor is assumed, so it may be a power of ten or two off. In our tests, larger cells changed such barriers by up to 7%, or by up to about 2.5 powers of ten at 105 °C.", "105 °C": {"r²SCAN": -5.5, "PBEsol": -10.4, "RPBE": -6.7}, "400 °C": {"r²SCAN": 2.8, "PBEsol": 0.0, "RPBE": 2.1}}}, "along the path, in r²SCAN": {"the atom's progress along the jump at each image, Å": [0.02, 0.18, 0.35, 0.51, 0.67, 0.84, 1.01, 1.18, 1.35, 1.53, 1.7, 1.87, 2.03, 2.2, 2.36, 2.52, 2.69], "energy at each image, eV": [0.0, 0.07, 0.25, 0.51, 0.76, 0.98, 1.18, 1.33, 1.38, 1.33, 1.18, 0.98, 0.76, 0.51, 0.25, 0.07, 0.0], "K in each stretch between images, µΩ·cm": [91, 63, 45, -67, -2, 23, 49, 71, 71, 49, 23, -3, -67, 45, 63, 91], "its nearest atoms in r²SCAN, Å": {"at the start": ["2 Ru at 2.62", "4 Ru at 2.63", "1 Ru at 2.67", "2 Ru at 2.69", "1 Ru at 2.70", "1 Ru at 2.75"], "at the top": ["1 Ru at 2.34", "2 Ru at 2.41", "1 Ru at 2.51"]}, "its moment at each image, μB": [1.7, 1.8, 1.8, 1.9, 1.9, 1.9, 2.0, 2.0, 2.0, 2.0, 2.0, 1.9, 1.9, 1.9, 1.8, 1.8, 1.7], "the whole defect's resistivity, µΩ·cm per at.%": {"by our script, with Ziman's formula, along the jump": {"at the start": 8.19, "at the middle image": 11.1}, "at the start, as a mean over directions": {"by that formula": 8.23, "by the program's own solver, in r²SCAN": 7.94}}}, "the states of the atom's d shell": {"our tests": "Our tests above were made without following the states. With that, about 30% more images changed r²SCAN's K by at most 2 µΩ·cm (4%) for Co in Cu, Rh, Ir and W. A state that no start or search reaches would still be missed.", "r²SCAN": {"self-consistent runs": 17, "switches in the path's first half": "none"}, "PBEsol": {"self-consistent runs": 14, "switches in the path's first half": "none"}, "RPBE": {"self-consistent runs": 11, "switches in the path's first half": "none"}}, "doubts": ["Some of these results are doubtful; see the notes after them."], "series": ["The electrons' wind on dissolved Co in conductors for wiring", "The electrons' wind on atoms that jump 2.70 Å into a vacancy of Ru"], "structures, in r²SCAN": {"crystal": {"primitive vectors, Å": [[2.7045, 0.0, 0.0], [-1.3523, 2.3422, 0.0], [0.0, 0.0, 4.2635]], "atoms, Å": ["Ru 0 1.5615 1.0659", "Ru 1.3523 0.7807 3.1976"], "supercell, in primitive vectors": [[2, 4, 0], [-4, -2, 0], [0, 0, 3]]}, "the jump's two sites, Å": [[0.0, 1.5615, 1.0659], [1.3523, 3.9036, 1.0659]], "the atom and its nearest at the start, from its first site": ["Co 0 0.022 0", "Ru 0.03 1.565 2.116", "Ru 0.03 1.565 -2.116", "Ru 1.34 -0.759 2.121", "Ru 1.34 -0.76 -2.12", "Ru -1.338 -0.783 2.119", "Ru -1.337 -0.782 -2.119", "Ru -1.338 2.338 -0.001", "Ru 2.685 0.015 0", "Ru -2.689 0.001 0", "Ru 1.334 -2.326 0", "Ru -1.364 -2.371 0", "Ru 2.671 1.579 2.12", "Ru 2.671 1.579 -2.12", "Ru -2.708 1.556 2.13", "Ru -2.709 1.555 -2.13", "Ru -0.001 -3.119 2.128", "Ru -0.001 -3.119 -2.128", "Ru -0.002 0.008 4.252", "Ru -0.002 0.008 -4.252"], "the atom and its nearest at the top, from its first site": ["Co 0.817 1.092 0", "Ru 2.844 -0.078 0", "Ru -0.017 1.571 2.211", "Ru -0.016 1.571 -2.211", "Ru -1.356 2.345 0", "Ru 2.659 1.564 -2.094", "Ru 2.659 1.564 2.093", "Ru 1.328 -0.742 2.092", "Ru 1.329 -0.743 -2.093", "Ru 4.062 2.348 0", "Ru 1.352 -2.348 0", "Ru 1.373 3.869 -2.124", "Ru 1.373 3.869 2.125", "Ru -1.314 -0.783 -2.125", "Ru -1.315 -0.783 2.125", "Ru 0.033 4.663 0", "Ru -2.669 -0.016 0", "Ru 2.734 4.703 0", "Ru -1.352 -2.376 0"]}, "notes_on_the_results": {"doubts": ["The functionals differ widely here. A magnetic defect's scattering depends on how near each puts its spin-split levels to the Fermi level, so the first one's value is no surer than the others'."]}, "run_times": ["r²SCAN relaxation of the perfect crystal (2 atoms): 9 s on 8 vCPUs (AMD EPYC).", "r²SCAN relaxations and nudged elastic band in the DFT code (71 atoms): 12,290 s on 16 vCPUs (Intel Xeon).", "r²SCAN single points along a jump, with their models in local orbitals, in the DFT code, in which at least one calculation stopped for want of memory (72 atoms): 233 s on 16 vCPUs (Intel Xeon 6975P-C).", "r²SCAN single points along a jump, with their models in local orbitals, in the DFT code, 2 runs (71 atoms): 688 to 1,280 s each on one H100.", "PBEsol stresses of the perfect crystal, for its volume, in the DFT code (2 atoms): 14 s on 8 vCPUs (AMD EPYC).", "PBEsol single points along a jump, with their models in local orbitals, in the DFT code, in which at least one calculation stopped for want of memory (72 atoms): 288 s on 16 vCPUs (Intel Xeon).", "PBEsol single points along a jump, with their models in local orbitals, in the DFT code, 2 runs (71 atoms): 424 to 630 s each on one H100.", "RPBE stresses of the perfect crystal, for its volume, in the DFT code (2 atoms): 15 s on 8 vCPUs (AMD EPYC).", "RPBE single points along a jump, with their models in local orbitals, in the DFT code, in which at least one calculation stopped for want of memory (72 atoms): 171 s on 16 vCPUs (Intel Xeon).", "RPBE single points along a jump, with their models in local orbitals, in the DFT code, 2 runs (71 atoms): 362 to 469 s each on one H100.", "r²SCAN residual resistivity in the DFT code, in which at least one calculation stopped for want of memory: 148 s on 16 vCPUs (AMD EPYC 9755).", "r²SCAN residual resistivity in the DFT code (71 atoms): 52 s on one H100."]}